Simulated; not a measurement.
{"formula": "K3TlIn2Cl6", "space_group": "C2/m", "property": "relaxed structure and formation energy", "method": {"name": "r²SCAN+rVV10", "program": "our DFT code"}, "notes": ["A learned potential took the relaxation's first steps, and DFT finished it. No distortion of lower symmetry was looked for, except any that an order of spins or orbitals brings, so the crystal may be unstable against one.", "The values with spin–orbit coupling rest on a further run, with no atom moved. All the others leave it out. In our tests on six compounds, our DFT code and VASP differed by 0.01 eV per atom on average in the coupling's effect on the formation energy.", "The hull is built from a list of measured and predicted phases of these elements, in the same method. Most of those were relaxed by a learned potential and then loosely by DFT, which in a few left the potential's cell as it was.", "Without spin–orbit coupling, which lowers free atoms of Tl, Pb, Bi and Po, the cohesive energy is too high.", "A label such as K1 counts that element's sites, in the structure's order.", "The formation energy is relative to bcc K, hcp Tl, fcc In and Cl₂ molecules.", "Our list of phases has no other structure of this formula, so none was compared.", "Without spin–orbit coupling, the gap in r²SCAN+rVV10 of a halide of Tl or Pb is typically about 10% too narrow."], "structure": {"cell": {"a": 19.502, "b": 4.416, "c": 8.97, "beta": 104.58}, "sites": [["K", "2a", 0, 0, 0], ["K", "4i", 0.3334, 0, 0.6665], ["Tl", "2c", 0, 0, 0.5], ["In", "4i", 0.3331, 0, 0.1663], ["Cl", "4i", 0.1646, 0, 0.0891], ["Cl", "4i", 0.1693, 0, 0.5786], ["Cl", "4i", 0.498, 0, 0.7564]], "relaxed_in": "r²SCAN+rVV10", "before_relaxation": {"source": "a calculated one from the Alexandria database", "space_group": "C2/m", "cell": {"a": 19.833, "b": 4.543, "c": 9.097, "beta": 103.41}, "sites": [["K", "2a", 0, 0, 0], ["K", "4i", 0.3331, 0, 0.6674], ["Tl", "2c", 0, 0, 0.5], ["In", "4i", 0.3332, 0, 0.1671], ["Cl", "4i", 0.1655, 0, 0.0855], ["Cl", "4i", 0.1688, 0, 0.5794], ["Cl", "4i", 0.4982, 0, 0.7554]]}}, "values": {"formation_energy_eV_per_atom": -1.641, "energy_above_hull_meV_per_atom": 64, "cohesive_energy_eV_per_atom": 3.16, "band_gap_eV": 3.34, "gap_is_direct": false, "least_direct_gap_eV": 3.36, "density_g_per_cm3": 3.39, "volume_Å3_per_atom": 31.15, "magnetic_order": "none", "formation_energy_with_spin_orbit_eV_per_atom": -1.623, "band_gap_with_spin_orbit_eV": 3.24, "least_direct_gap_with_spin_orbit_eV": 3.27, "dimensions_of_bonding": 3, "is_polar": false, "nearest_neighbours_Å": {"K–Cl": 3.1, "In–Cl": 3.18, "Tl–Cl": 3.2}, "neighbours": {"K1 and K2": "6 Cl at 3.10 to 3.11 Å [KCl₆ octahedron]", "Tl": "6 Cl at 3.20 Å [TlCl₆ octahedron]", "In": "6 Cl (1 at 3.18 and 5 at 3.19 Å) [InCl₆ octahedron]", "Cl1": "3 K at 3.11 Å and 3 In (1 at 3.18 and 2 at 3.19 Å)", "Cl2": "3 K (1 at 3.10 and 2 at 3.11 Å), 2 In at 3.19 Å and 1 Tl at 3.20 Å", "Cl3": "3 K (2 at 3.10 and 1 at 3.11 Å), 1 In at 3.19 Å and 2 Tl at 3.20 Å"}, "lowest_mixture_of_other_formulas": [{"formula": "K3InCl6", "space_group": "P2_1/c", "share_of_atoms": 0.556, "formation_energy_eV_per_atom": -2.017, "structure_is_from": "the Materials Project"}, {"formula": "KCl", "space_group": "Fm-3m", "share_of_atoms": 0.167, "formation_energy_eV_per_atom": -2.288, "structure_is_from": "the Materials Project"}, {"formula": "TlCl", "space_group": "Pm-3m", "share_of_atoms": 0.167, "formation_energy_eV_per_atom": -1.214, "structure_is_from": "the Materials Project"}, {"formula": "In", "share_of_atoms": 0.111}], "energy_above_that_mixture_meV_per_atom": 64}, "notes_on_the_results": {"notes": ["Through its 6 Cl, Tl shares edges with 2 Tl and 4 In. Through its 6 Cl, In shares edges with 2 Tl and 4 In. That count leaves out K.", "No moments survive from a start with parallel spins.", "The band gap is indirect, from a point near k = (0.58, 0.39, 0.38) to the zone-boundary point k = (1, 0, −0.5). The least direct gap lies at the zone-boundary point k = (1, 0, −0.5). Here k is in the reciprocal axes of the conventional cell."], "on_the_method": {"known_error": "On compounds with a large volume per atom in our tests, it missed measured formation enthalpies by 0.06 eV per atom and volumes by 1.7% on average. Its competing phases and elements may have used any of our builds. Put on one zero, their energies agreed within 0.13 meV per atom in nine of ten, but about one magnetic run in fifty ended in another state."}}, "run_times": {"relaxation_and_ground_state": ["The learned potential PET-MAD, first guess at the structure, which DFT may not use (12 atoms): 8 s on 4 vCPUs (AMD EPYC).", "Our DFT code, r²SCAN+rVV10 single point, 2 runs (12 atoms): 8 s (25 k-points) and 19 s (24 k-points, spin-polarised) on 4 vCPUs (Intel Xeon).", "Our DFT code, r²SCAN+rVV10 relaxation, 2 runs (12 atoms): 9 s (120 k-points, 2 steps) and 10 s (24 k-points, 7 steps) on 16 vCPUs (Intel Xeon).", "Our DFT code, r²SCAN+rVV10 single point with band energies, 2 runs (12 atoms, 24 k-points): 10 s (bands at 29 k-points) and 13 s (bands at 66 k-points) on 16 vCPUs (Intel Xeon).", "Our DFT code, r²SCAN+rVV10 single point with band energies (12 atoms, 24 k-points, bands at 15 k-points): 8 s on 4 vCPUs (Intel Xeon).", "Our DFT code, r²SCAN+rVV10+SOC single point with band energies (12 atoms, 25 k-points, bands at 11 k-points): 14 s on 16 vCPUs (Intel Xeon).", "Together these used 18 vCPU-minutes."]}}